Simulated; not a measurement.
{"formula": "La2NiIr3Ga4", "space_group": "P-4m2", "property": "Mössbauer parameters", "of": {"nucleus": "193Ir"}, "method": {"name": "r²SCAN", "program": "dft", "known_error": "These runs use's own PAW data, which differ from the ground state's."}, "notes": ["Spin–orbit coupling is left out, which can move the gradients at and beside Ir. In our tests it moved some heavy elements' by next to nothing, and Bi's in Bi₂Se₃ by over half."], "structure": {"cell": {"a": 4.233, "c": 10.381}, "sites": [["La", "2g", 0, 0.5, 0.2457], ["Ni", "1a", 0, 0, 0], ["Ir", "1b", 0.5, 0.5, 0], ["Ir", "2g", 0, 0.5, 0.6347], ["Ga", "1c", 0.5, 0.5, 0.5], ["Ga", "1d", 0, 0, 0.5], ["Ga", "2g", 0, 0.5, 0.8791]], "relaxed_in": "r²SCAN", "starting_structure": "a calculated one from the Alexandria database"}, "values": {"sites": {"Ir1": {"isomer_shift_mm_per_s": 0.49, "quadrupole_splitting_mm_per_s": 1.92, "Vzz_1e21_V_per_m2": 12.4, "asymmetry": 0, "Vzz_axis": "along c"}, "Ir2": {"isomer_shift_mm_per_s": 1.15, "quadrupole_splitting_mm_per_s": -2.27, "Vzz_1e21_V_per_m2": -14.7, "asymmetry": 0.03, "Vzz_axis": "along c (towards a neighbouring Ga)"}}, "mean_isomer_shift_mm_per_s": 0.93}, "ground_state": {"method": "r²SCAN", "program": "dft", "energy_above_hull_meV_per_atom": 18, "magnetic_order": "none"}, "notes_on_the_results": {"notes": ["The parameters are for atoms at rest. Velocities are for the γ ray of 73 keV. The splitting has the sign of eQVzz, for the ground level's tabulated quadrupole moment Q of +751 mb (Stone, IAEA, INDC(NDS)-0833, 2021). A site's number counts its element's sites in the structure's order.", "By Löwdin's projections in the DFT code, Ir1's d orbitals hold 8.11 electrons, and dxy + dx²−y² − (dxz + dyz)/2 − dz² is −0.14, with z along the axis of Vzz; Ir2's d orbitals hold 8.17 electrons, and dxy + dx²−y² − (dxz + dyz)/2 − dz² is +0.02, with z along the axis of Vzz. These counts move charge from anions to cations, so they compare only between sites with like neighbours, and to about 0.03 electron. A positive imbalance makes Vzz more positive, but uneven p orbitals, which aren't counted, often outweigh it.", "The isomer shift is against Ir metal, from the density at the nucleus by a straight line that is fitted to the measured shifts of 7 sites. So few sites make the known error itself unsure, and five of them are complex ions, which we calculated in salts of our own choice."]}, "run_times": {"this_property": ["r²SCAN single point with electric field gradients (10 atoms, 2,250 k-points): 2.5 min on 4 vCPUs (Intel Xeon).", "r²SCAN single point with electric field gradients on a coarser k-mesh as a check (10 atoms, 968 k-points): 52 s on 4 vCPUs (Intel Xeon).", "r²SCAN single point (10 atoms, 486 k-points): 52 s on 4 vCPUs (AMD EPYC).", "Together these used 17 vCPU-minutes."]}}